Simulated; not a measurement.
{"formula": "C6H4N4S", "space_group": "Pbcn", "property": "electric field gradients and quadrupole couplings", "method": {"name": "r²SCAN+rVV10", "program": "dft", "known_error": "In our tests on 74 crystals, 83 quadrupole couplings of various elements lay typically 10% from the measured ones, and within 25% four times in five, though small ones can be far off."}, "notes": ["The gradients are for atoms at rest. Vzz is the tensor's principal value of largest size. A coupling is the size of eQVzz/h, for the isotope's tabulated quadrupole moment Q (Stone, IAEA, INDC(NDS)-0833, 2021). A site's number counts its element's sites in the structure's order.", "Our tests had no ²H, and no ¹⁴N in a molecule. Where water or a CH₃, NH₃ or NH₄ group turns, a measured coupling is an average, and can be far smaller.", "The remaining notes are on the crystal's structure and ground state.", "In a crystal of molecules, the gap in r²SCAN+rVV10 was typically 35 to 45% narrower than by G₀W₀ in our tests."], "caution": "Some of these results are doubtful; see the notes after them.", "values": {"sites": {"C1": {"Vzz_1e21_V_per_m2": -1.89, "asymmetry": 0.66}, "C2": {"Vzz_1e21_V_per_m2": -1.81, "asymmetry": 0.31}, "C3": {"Vzz_1e21_V_per_m2": -3.69, "asymmetry": 0.17}, "H1": {"Vzz_1e21_V_per_m2": 3.32, "asymmetry": 0.19, "isotope": "2H", "quadrupole_coupling_size_MHz": 0.229, "highest_NQR_line_MHz": 0.183}, "H2": {"Vzz_1e21_V_per_m2": 3.42, "asymmetry": 0.17, "isotope": "2H", "quadrupole_coupling_size_MHz": 0.236, "highest_NQR_line_MHz": 0.187}, "N1": {"Vzz_1e21_V_per_m2": -8.26, "asymmetry": 0.37, "Vzz_axis": "at 82° to the line to its nearest atom, an H", "isotope": "14N", "quadrupole_coupling_size_MHz": 4.08, "highest_NQR_line_MHz": 3.44}, "N2": {"Vzz_1e21_V_per_m2": -6.43, "asymmetry": 0.7, "Vzz_axis": "towards a neighbouring C", "isotope": "14N", "quadrupole_coupling_size_MHz": 3.18, "highest_NQR_line_MHz": 2.94}, "S": {"Vzz_1e21_V_per_m2": 18.9, "asymmetry": 0.92, "isotope": "33S", "quadrupole_coupling_size_MHz": 31.7, "highest_NQR_line_MHz": 18.0}}}, "structure": {"cell": {"a": 3.817, "b": 13.529, "c": 12.677}, "sites": [["C", "8d", 0.0829, 0.0691, 0.1981], ["C", "8d", 0.1496, 0.1637, 0.1616], ["C", "8d", 0.1758, 0.0145, 0.6404], ["H", "8d", 0.0742, 0.3587, 0.5251], ["H", "8d", 0.1234, 0.2369, 0.5623], ["N", "8d", 0.2001, 0.3081, 0.5707], ["N", "8d", 0.2449, 0.417, 0.0903], ["S", "4c", 0, 0.2532, 0.25]], "relaxed_in": "r²SCAN+rVV10", "starting_structure": "a measured one from the Crystallography Open Database"}, "ground_state": {"method": "r²SCAN+rVV10", "program": "dft", "energy_above_hull_meV_per_atom": 251, "magnetic_order": "none"}, "notes_on_the_results": {"notes": ["By Löwdin's projections, N1's p orbital along the axis of Vzz holds 1.67 electrons, and the two across it 1.28 each on average; N2's p orbital along the axis of Vzz holds 1.47 electrons, and the two across it 1.16 each on average. These counts move charge from anions to cations, so they compare only between sites with like neighbours, and to about 0.03 electron. In our tests such counts followed large changes of a gradient, but not always those of about 10%.", "Where the asymmetry is near 1, Vzz's sign and axis say little."]}, "run_times": {"this_property": ["r²SCAN+rVV10 single point with electric field gradients (60 atoms, 56 k-points): 32 s on 16 vCPUs (Intel Xeon).", "r²SCAN+rVV10 single point (60 atoms, 56 k-points): 46 s on 16 vCPUs (Intel Xeon).", "Together these used 21 vCPU-minutes."]}}